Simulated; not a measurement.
{"formula": "CsCuTeBr6", "space_group": "C2", "property": "spin–orbit splittings at the band edges", "method": {"name": "r²SCAN with spin–orbit coupling", "program": "dft", "known_error": "In our tests on 11 semiconductors with no atom heavier than tellurium, r²SCAN's split-off energies were typically 5% under the measured ones (in Carrier and Wei, arXiv:cond-mat/0403409), while its gaps are usually too narrow, and its spin splittings have had only one test against measurement (Sakano et al., arXiv:1205.3005)."}, "notes": ["The bands, and so the gap, were made self-consistent with spin–orbit coupling, with no atom moved.", "Coordinates of k are in the reciprocal axes of the conventional cell.", "The remaining notes are on the crystal's structure and ground state.", "r²SCAN binds monovalent Cu in halides too weakly against divalent Cu and the metal, by 0.3 to 0.5 eV for each Cu atom in our tests against measurement. So it makes the real CuCl, CuBr and CuI unstable, and halides with less Cu too stable.", "r²SCAN+rVV10 puts Cu's and Ag's filled d levels too high, so such a compound's gap is typically 1 to 2 eV too narrow, and can close.", "With spin–orbit coupling a gap in r²SCAN+rVV10 is usually too narrow, so it needn't be nearer the real one than the gap without."], "values": {"r²SCAN_gap_without_the_coupling_eV": 1.29, "r²SCAN_gap_with_the_coupling_eV": 1.1, "valence_top_at": "near k = (0.32, 1, −0.44)", "conduction_bottom_at": "near k = (0.26, 0.96, 0.22)", "valence_spin_splitting_meV": 24, "conduction_spin_splitting_meV": 210}, "structure": {"cell": {"a": 6.834, "b": 13.109, "c": 7.325, "beta": 97.61}, "sites": [["Cs", "2a", 0, 0, 0], ["Cu", "2b", 0, 0.4148, 0.5], ["Te", "2b", 0, 0.7052, 0.5], ["Br", "4c", 0.1692, 0.5409, 0.3306], ["Br", "4c", 0.245, 0.823, 0.3183], ["Br", "4c", 0.2365, 0.2295, 0.1956]], "relaxed_in": "r²SCAN+rVV10", "starting_structure": "a calculated one from the Alexandria database"}, "ground_state": {"method": "r²SCAN+rVV10", "program": "dft", "energy_above_hull_meV_per_atom": 94, "magnetic_order": "none"}, "notes_on_the_results": {"notes": ["Without the coupling, neither edge is a threefold level that lies clear of the other bands, so no split-off energy is given.", "Spins at the valence edge: the band's two branches lie 24 meV apart, with their spins along [3 0 2]. The edge is a valley away from the k-points at which time reversal makes them meet, so it has no linear coefficient. Of such points the band comes nearest to the edge at the zone-boundary point k = (0, 1, 0), 16 meV lower, near which its branches part by 2αk, with α of 0.09 eV Å along [1 0 0] and next to nothing across it.", "Spins at the conduction edge: the band's two branches lie 207 meV apart, with their spins roughly along [1 0 −1]. The edge is a valley away from the k-points at which time reversal makes them meet, so it has no linear coefficient. Of such points the band comes nearest to the edge at the zone-boundary point k = (0, 0, 0.5), 117 meV higher, near which its branches part by 2αk, with α of 0.62 eV Å roughly along [3 0 2], 0.31 roughly along [1 0 −2], and 0.09 at right angles to both."]}, "run_times": {"this_property": ["r²SCAN single point, 2 runs (9 atoms): 19 s (36 k-points) and 37 s (120 k-points) on 4 vCPUs (Intel Xeon).", "r²SCAN single point with band energies, 2 runs (9 atoms, 36 k-points): 17 s (bands at 69 k-points) and 20 s (bands at 80 k-points) on 16 vCPUs (Intel Xeon).", "r²SCAN single point with band energies (9 atoms, 36 k-points, bands at 26 k-points): 33 s on 4 vCPUs (Intel Xeon).", "r²SCAN+SOC single point with band energies (9 atoms, 36 k-points, with a search for the band edges over many further k-points): 18 s on 16 vCPUs (AMD EPYC).", "Together these used 21 vCPU-minutes."]}}